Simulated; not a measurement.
{"formula": "Ta4WC5", "space_group": "R-3m", "property": "electric field gradients and quadrupole couplings", "method": {"name": "r²SCAN", "program": "dft", "known_error": "In our tests on 74 crystals, 83 quadrupole couplings of various elements lay typically 10% from the measured ones, and within 25% four times in five, though small ones can be far off."}, "notes": ["The gradients are for atoms at rest. Vzz is the tensor's principal value of largest size. A coupling is the size of eQVzz/h, for the isotope's tabulated quadrupole moment Q (Stone, IAEA, INDC(NDS)-0833, 2021). A site's number counts its element's sites in the structure's order.", "Spin–orbit coupling is left out, which can move the gradients at and beside Ta and W. In our tests it moved some heavy elements' by next to nothing, and Bi's in Bi₂Se₃ by over half.", "We haven't compared a gradient at W with measurement, so the known error doesn't cover it."], "caution": "Some of these results are doubtful; see the notes after them.", "structure": {"cell": {"a": 3.141, "c": 38.456}, "sites": [["Ta", "6c", 0, 0, 0.2003], ["Ta", "6c", 0, 0, 0.3993], ["W", "3a", 0, 0, 0], ["C", "3b", 0, 0, 0.5], ["C", "6c", 0, 0, 0.0992], ["C", "6c", 0, 0, 0.3011]], "relaxed_in": "r²SCAN", "starting_structure": "a calculated one from the Alexandria database"}, "values": {"sites": {"Ta1": {"Vzz_1e21_V_per_m2": -0.42, "asymmetry": 0.0, "Vzz_axis": "along c", "isotope": "181Ta", "quadrupole_coupling_size_MHz": 31.9, "highest_NQR_line_MHz": 6.85}, "Ta2": {"Vzz_1e21_V_per_m2": 2.49, "asymmetry": 0.0, "Vzz_axis": "along c", "isotope": "181Ta", "quadrupole_coupling_size_MHz": 191, "highest_NQR_line_MHz": 40.9}, "W": {"Vzz_1e21_V_per_m2": -6.22, "asymmetry": 0.0}, "C1": {"Vzz_1e21_V_per_m2": 0.02}, "C2": {"Vzz_1e21_V_per_m2": 0.0}, "C3": {"Vzz_1e21_V_per_m2": -0.03}}}, "ground_state": {"method": "r²SCAN", "program": "dft", "energy_above_hull_meV_per_atom": 94, "magnetic_order": "none"}, "notes_on_the_results": {"notes": ["At Ta1, a coarser mesh of k-points changes the gradient by 13%.", "By Löwdin's projections, Ta1's d orbitals hold 3.74 electrons, and dxy + dx²−y² − (dxz + dyz)/2 − dz² is 0.00, with z along the axis of Vzz; Ta2's d orbitals hold 3.74 electrons, and dxy + dx²−y² − (dxz + dyz)/2 − dz² is +0.03, with z along the axis of Vzz. These counts move charge from anions to cations, so they compare only between sites with like neighbours, and to about 0.03 electron. A positive imbalance makes Vzz more positive, but uneven p orbitals, which aren't counted, often outweigh it.", "At C2, Vzz is under 0.005 in size, and is counted as zero.", "At W, C1 and C3, a coarser mesh of k-points may change the gradient by up to a quarter, or by 0.04 × 10²¹ V/m² where it is small.", "At C1 the asymmetry comes out as 0.00. Only Vzz is given as a value, and it shows only that the gradient is near zero, since in a metal so small a one may be mostly the k-mesh's noise.", "At C3 the asymmetry comes out as 0.00. Only Vzz is given as a value, and it shows only that the gradient is near zero, since in a metal so small a one may be mostly the k-mesh's noise."]}, "run_times": {"this_property": ["r²SCAN single point with electric field gradients, 2 runs (10 atoms): 4 s (1,600 k-points) and 19 s (4,563 k-points) on 16 vCPUs.", "r²SCAN single point (10 atoms, 1,024 k-points): 9 s on 4 vCPUs (AMD EPYC).", "Together these used 6.7 vCPU-minutes."]}}